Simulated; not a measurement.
{"formula": "Y2IrCu", "space_group": "P4/mmm", "property": "optical response and colour of a metal", "method": {"name": "r²SCAN", "program": "dft", "known_error": "In our tests on 21 metals, its reflectance near 633 nm missed the measured one by 4 percentage points in the median, but by 19 to 28 in copper, TiN and AuAl₂, and in an earlier test by 38 in VN."}, "notes": ["The spectrum is that of independent particles, without local fields or spin–orbit coupling. The free electrons' damping isn't calculated, but taken as 0.1 eV. The transitions between bands are smeared by 0.1 eV, and their lifetimes, which would smooth peaks and dips, are left out.", "A reflectance is a flat surface's at normal incidence, and the colour is that of its mirror reflection in daylight. They and ε are means over polarisations. The film is free-standing and has that mean ε, and the sunlight is AM1.5G. The sphere is far smaller than the wavelength, and a value for a range is a mean over photon energy.", "r²SCAN puts the filled d bands of Cu too high, so any transitions from them begin too low, in a true metal by some tenths of an eV.", "The lowest plasmon is taken as the first energy at which ε₁ rises through zero with an ε₂ under 2, or under 5 if that zero is sharp. The strongest peak of energy loss can lie far higher. Over 8 eV ε₁ often grazes zero, so the plasmon can be many eV wide, and another zero could have counted. Its energy hasn't been tested against measurement."], "caution": "The crystal's structure or ground state is in some doubt; see the notes after the results.", "structure": {"cell": {"a": 4.857, "c": 3.431}, "sites": [["Y", "2e", 0, 0.5, 0.5], ["Ir", "1a", 0, 0, 0], ["Cu", "1c", 0.5, 0.5, 0]], "relaxed_in": "r²SCAN", "starting_structure": "a calculated one from the Open Quantum Materials Database"}, "values": {"unscreened_plasma_energy_of_free_electrons_eV": 5.31, "least_unscreened_plasma_energy_over_polarisations_eV": 5.15, "polarisation_of_plasmon_and_onset": "none, as they are those of the mean ε", "lowest_plasmon_eV": 10.81, "interband_onset_eV": null, "reflectance_percent": {"450 nm": 41, "550 nm": 44, "633 nm": 50, "650 nm": 50}, "permittivity_at_633_nm": {"ε1": -1.8, "ε2": 12}, "interband_ε2": {"0.5 eV": 44, "0.75 eV": 32, "1 eV": 30, "1.25 eV": 17, "1.5 eV": 11, "2 eV": 12, "3 eV": 9.7, "5 eV": 11}, "plasmonic_quality_−ε1/ε2_at_633_nm": 0.15, "colour_CIELAB": {"L*": 73, "a*": 6, "b*": 5, "C*": 8}, "sunlight_absorbed_by_an_opaque_piece_percent": 41, "daylight_through_a_10_nm_film_percent": 39, "width_of_hyperbolic_range_eV": 0.0, "absorption_of_a_small_sphere_in_water_um2_per_um3": {"400 to 700 nm": 22, "700 to 1350 nm": 7.7}, "mean_interband_ε2_from_800_to_2500_nm": 25}, "ground_state": {"method": "r²SCAN", "program": "dft", "energy_above_hull_meV_per_atom": 60, "magnetic_order": "none"}, "notes_on_the_results": {"notes": ["The free electrons' plasma energy is 5.31 eV (5.4 across c and 5.1 along c). The mean ε₁ first rises through zero at 2.33 eV, but with an ε₂ of 9.5 that is too damped to count as a plasmon. The lowest zero that is sharp, or has little loss, is the plasmon at 10.81 eV.", "Up to 8 eV, the mean ε₂ of the transitions between bands has a local peak of 13 at 4.7 eV. It is already over 1 at 0.3 eV, the lowest energy that is looked at, so no onset is given. A clear window, in which it stays under 1 just above the plasmon, is looked for only where the plasmon lies under 5 eV.", "At 633 nm, depending on the polarisation, it reflects 47% across c and 56% along c, a contrast of 10 points by the unrounded values.", "The absorption of a small sphere of it in water has no strong, clear peak between 0.5 and 5 eV, but rises to 46 μm² per μm³ by 5 eV. The sphere's plasmon needs ε₁ near −3.5 and a small ε₂.", "From 2.82 eV to 3.12 eV, ε₁ is negative for one polarisation and positive for another, and that is the widest of several such stretches. But to count as hyperbolic it has to be larger in size than ε₂ in both, and no such range is 0.05 eV wide. Within that stretch it comes nearest at 2.96 eV, where ε is −1.0 + 10i across c and 3.2 + 9.8i along c.", "The remaining notes are on the crystal's structure and ground state.", "The crystal lies 60 meV per atom above another structure of this formula, one from Alexandria in space group P2_1/m."]}, "run_times": {"this_property": ["r²SCAN single point with independent-particle optics (4 atoms, 784 k-points, 392-point k-mesh for the optics, 70 bands, k·p interpolation between the k-points): 46 s on 4 vCPUs (Intel Xeon)."]}}